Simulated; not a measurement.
{"formula": "CuInSe2", "space_group": "P-4m2", "property": "band gap", "method": {"name": "HSE06, without phonons or spin–orbit coupling, but for the values that name the coupling", "program": "dft", "known_error": "In our tests on 80 compounds of Cu or Ag, HSE06 missed the measured gap by 0.35 eV on average, and was usually too narrow."}, "notes": ["The change that spin–orbit coupling makes to the gap is from HSE06 made self-consistent with it.", "The remaining notes are on the crystal's structure and ground state.", "r²SCAN+rVV10 puts Cu's and Ag's filled d levels too high, so such a compound's gap is typically 0.6 to 1.1 eV too narrow, and can close."], "structure": {"cell": {"a": 4.104, "c": 5.751}, "sites": [["Cu", "1a", 0, 0, 0], ["In", "1c", 0.5, 0.5, 0.5], ["Se", "2g", 0, 0.5, 0.2197]], "relaxed_in": "r²SCAN+rVV10", "starting_structure": "a calculated one from the Alexandria database"}, "values": {"band_gap_eV": 0.71, "gap_type": "direct", "valence_top_at": "Γ", "conduction_bottom_at": "Γ", "least_direct_gap_eV": 0.71, "band_gap_with_spin_orbit_eV": 0.63, "least_direct_gap_with_spin_orbit_eV": 0.63}, "measured": ["Measured on CuInSe2 (phase not stated): band gap 1.04 eV (bulk material).", "Measured on CuInSe2 (chalcopyrite, I-42d): band gap 1.02 eV (approximate).", "Measured on CuInSe2 (phase not stated): band gap 1.01 eV (300 K, slightly Cu-poor, about 23% Cu).", "Measured on CuInSe2 (chalcopyrite, I-42d): band gap 1.04 eV (300 K).", "Measured on CuInSe2 (I-42d): band gap 1.04 eV (298 K)."], "ground_state": {"method": "r²SCAN+rVV10", "program": "dft", "energy_above_hull_meV_per_atom": 0, "band_gap_eV": 0.0, "magnetic_order": "none"}, "notes_on_the_results": {"notes": ["The structure was relaxed as a metal's, since r²SCAN+rVV10 leaves it no gap."]}, "run_times": {"this_property": ["HSE06 single point with band energies, 2 runs (4 atoms, 245 k-points): 15 s (bands at 1 k-point) and 26 s (bands at 5 k-points) on 16 vCPUs (AMD EPYC).", "HSE06 single point (4 atoms, 245 k-points): 21 s on 16 vCPUs (AMD EPYC).", "r²SCAN+SOC single point with band energies (4 atoms, 256 k-points, with a search for the band edges over many further k-points): 10 s on 16 vCPUs (AMD EPYC).", "HSE06+SOC single point (4 atoms, 245 k-points): 65 s on 16 vCPUs (AMD EPYC).", "HSE06+SOC single point with band energies (4 atoms, 245 k-points, bands at 5 k-points): 2.8 min on 16 vCPUs (AMD EPYC).", "r²SCAN single point, 2 runs (4 atoms): 5 s (96 k-points) and 19 s (2,048 k-points) on 4 vCPUs (AMD EPYC).", "r²SCAN single point with band energies, 2 runs (4 atoms, 490 k-points): 8 s (bands at 3 k-points) and 15 s (bands at 205 k-points) on 4 vCPUs (AMD EPYC).", "r²SCAN single point with band energies (4 atoms, 490 k-points, bands at 655 k-points): 10 s on 16 vCPUs (AMD EPYC).", "Together these used 87 vCPU-minutes."]}}